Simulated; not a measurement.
{"formula": "MgHfZr2", "space_group": "R3m", "property": "electric field gradients and quadrupole couplings", "method": {"name": "r²SCAN", "program": "dft", "known_error": "In our tests on 74 crystals, 83 quadrupole couplings of various elements lay typically 10% from the measured ones, and within 25% four times in five, though small ones can be far off."}, "notes": ["The gradients are for atoms at rest. Vzz is the tensor's principal value of largest size. A coupling is the size of eQVzz/h, for the isotope's tabulated quadrupole moment Q (Stone, IAEA, INDC(NDS)-0833, 2021). A site's number counts its element's sites in the structure's order.", "Spin–orbit coupling is left out, which can move the gradients at and beside Hf. In our tests it moved some heavy elements' by next to nothing, and Bi's in Bi₂Se₃ by over half."], "caution": "Some of these results are doubtful; see the notes after them.", "values": {"sites": {"Mg": {"Vzz_1e21_V_per_m2": -1.93, "asymmetry": 0.0, "Vzz_axis": "along c", "isotope": "25Mg", "quadrupole_coupling_size_MHz": 9.31, "highest_NQR_line_MHz": 2.79}, "Hf": {"Vzz_1e21_V_per_m2": 10.4, "asymmetry": 0.0, "isotope": "177Hf", "quadrupole_coupling_size_MHz": 844, "highest_NQR_line_MHz": 181}, "Zr1": {"Vzz_1e21_V_per_m2": 0.36, "asymmetry": 0.0, "isotope": "91Zr", "quadrupole_coupling_size_MHz": 1.54, "highest_NQR_line_MHz": 0.462}, "Zr2": {"Vzz_1e21_V_per_m2": 0.66, "asymmetry": 0.0, "isotope": "91Zr", "quadrupole_coupling_size_MHz": 2.8, "highest_NQR_line_MHz": 0.841}}}, "structure": {"cell": {"a": 3.181, "c": 31.61}, "sites": [["Mg", "3a", 0, 0, 0], ["Hf", "3a", 0, 0, 0.1664], ["Zr", "3a", 0, 0, 0.5801], ["Zr", "3a", 0, 0, 0.7525]], "relaxed_in": "r²SCAN", "starting_structure": "a calculated one from the Alexandria database"}, "ground_state": {"method": "r²SCAN", "program": "dft", "energy_above_hull_meV_per_atom": 96, "magnetic_order": "none"}, "notes_on_the_results": {"notes": ["At Hf, Zr1 and Zr2, a coarser mesh of k-points may change the gradient by up to a quarter, or by 0.04 × 10²¹ V/m² where it is small."]}, "run_times": {"this_property": ["r²SCAN single point with electric field gradients, 2 runs (4 atoms): 19 s (5,292 k-points) and 57 s (11,664 k-points) on 16 vCPUs (Intel Xeon)."]}}